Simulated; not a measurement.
{"step": "CH3CH2CH3* → CH3CH2CH2* + H*", "face": "IrAl(110)", "about": "Part of a network of reactions for the thermal atomic layer deposition of IrAl on itself. The slab was cut from the crystal at rev-vdW-DF2's lattice (a = 3.006 Å), and is 6.5 Å thick, with its lowest 50% of atoms held and Al and Ir outermost. In rev-vdW-DF2 it had the lowest surface energy, by only 1 to 3%, of 8 endings of 5 low-index faces that aren't polar, each in its smallest cell, at chemical potentials midway between those of the film's equilibria with its two neighbouring solids. In rev-vdW-DF2's tests of this slab with Cl, CO and an adatom, a finer k-mesh than the energies' moved an energy of adsorption by up to 0.04 eV (2.2%), a wider cell (where the site was the same) by 0.02 eV (1.0%), and more held layers by 0.08 eV (4.1%), where the percentages are of those energies' mean size.", "method": "Plane-wave PAW DFT in our DFT code. rev-vdW-DF2 made the structures and vibrations, from starts that learned potentials proposed, and r²SCAN+rVV10, optB88-vdW and RPBE are single points on those structures. optB88-vdW is close kin to rev-vdW-DF2, so their agreement shows little, and RPBE has no dispersion, so it binds large fragments too weakly. A star marks what is adsorbed. Each fragment is alone in its cell on a clean face, where a film that grows is crowded and rough. Energies are electronic, with no zero-point energy unless they say so. The slab is Al32Ir32, with its lowest 32 atoms held, in a cell of 1.02 nm² by 25 Å, with a dipole correction. Its k-mesh is 2×2 shifted for structures and 3×3 for energies, which are extrapolated from a Gaussian smearing of 0.2 eV. Each energy had a search for lower electronic states. rev-vdW-DF2's also tested for a magnet, and the other methods have spin only where it found one. Wavenumbers are with the slab held still, so by the reduced mass the stretch of a bond to one of its atoms is too low, by up to about half where that atom is much the lighter. Reactants and products are each at their lowest found, and apart, from runs that aren't among those timed here. Free molecules and solids were relaxed in rev-vdW-DF2 too, in cells and meshes of their own, and each method has one cutoff for them and the slab. Atoms count as bonded within 1.22 times the sum of their covalent radii plus 0.1 Å, and hollows of different stacking aren't told apart.", "search": "The learned potential PET-MAD began 18 scans and 40 guesses with the bonds half made, and refined the lowest, which it also tried at 24 other places. Another learned potential climbed from 32 copies of the lowest tops. DFT tried 4 of the lowest paths, and a lower one may exist. Moves between sites and conformers are taken to be faster than the step. One calculator jumped between all these structures, which is the likely cause of any warning on its trajectory's energy.", "known_errors": ["Against 15 barriers of small molecules on Ru, Rh, Ir and NiAl, derived from measurements (three are those of functionals that match molecular beams, one of them RPBE), the mean absolute error was 0.41 eV (46% of the mean size) in rev-vdW-DF2, 0.50 (55%) in r²SCAN+rVV10, 0.35 (39%) in optB88-vdW and 0.16 (18%) in RPBE. On average rev-vdW-DF2 put the 7 from the gas 0.56 eV (77%) too low, the 5 splittings on the surface 0.29 eV (31%) too low and the 3 recombinations 0.28 eV (22%) too high. In rev-vdW-DF2, 29 differences between them of over 0.2 eV (0.87 on average) were 58% off, and 86% had the right sign. So rev-vdW-DF2 missed our pass mark (0.2 eV and 25%, with differences under 50% off and 85% right in sign). RPBE met it. Trends between faces are barely tested. No measured case had a halogen, a precursor or a large ligand, or was on Mo or a silicide.", "A random 162 steps were searched again on PET-MAD alone, about three times as hard and from another seed. In rev-vdW-DF2 its top was over 0.1 eV lower (about 14% of a typical barrier) in 24, and that much higher in 11. Only 10 of the lower ones were converged saddles that lead to the products, and those were at most 0.5 eV lower.", "As a test of the program alone, VASP made r²SCAN+rVV10 single points on the same structures for 1099 steps of smaller fragments without spin. Its barriers differed from our DFT code's by a mean 0.004 eV (0.6% of their mean size), and by at most 0.03."], "outcome": "The top is a saddle that was converged on DFT's forces, with a negative curvature along its mode. DFT relaxations from its two sides gave the structures before and after it. Those could stop at 0.05 eV/Å, so either may be a shelf and no true minimum.", "top_above_the_reactants_eV": {"rev-vdW-DF2": 0.67, "r²SCAN+rVV10": 0.6, "optB88-vdW": 0.79, "RPBE": 0.78, "range": "0.19 eV, 27% of their mean size (0.19 eV without RPBE)"}, "top_above_the_free_molecule_eV": {"rev-vdW-DF2": 0.31, "r²SCAN+rVV10": 0.16, "optB88-vdW": 0.38, "RPBE": 1.0, "range": "0.84 eV, 182% of their mean size (0.22 eV without RPBE)", "signs": "agree"}, "reaction_energy_eV": {"rev-vdW-DF2": -0.06, "r²SCAN+rVV10": -0.14, "optB88-vdW": 0.04, "RPBE": 0.25, "range": "0.39 eV, 318% of their mean size (0.18 eV without RPBE)", "signs": "differ"}, "rates": {"about": "By transition-state theory, at kT/h over the highest in free energy of the top and the two sides, with no tunnelling, diffusion or count of equivalent paths. Where two fragments meet, a constant is per site, and is to be multiplied by both coverages. The adsorbate's atoms vibrate harmonically on a rigid slab, with imaginary modes and those under 50 cm⁻¹ raised to that, which understates the entropy of what is loosely bound.", "°C": [200, 300, 400], "forward": {"rev-vdW-DF2_zero_point_change_to_the_top_eV": -0.08, "rev-vdW-DF2_prefactor_over_the_top_at_300_°C_per_s": "1.0e+12", "log10_rate_constant_per_s": {"rev-vdW-DF2": [5.7, 6.8, 7.6], "r²SCAN+rVV10": [6.5, 7.5, 8.2], "optB88-vdW": [4.5, 5.9, 6.8], "RPBE": [4.5, 5.9, 6.8], "range": [2.0, 1.6, 1.4], "range_without_RPBE": [2.0, 1.6, 1.4]}}, "backward": {"rev-vdW-DF2_zero_point_change_to_the_top_eV": 0.04, "rev-vdW-DF2_prefactor_over_the_top_at_300_°C_per_s": "8.4e+12", "log10_rate_constant_per_s": {"rev-vdW-DF2": [4.7, 6.2, 7.2], "r²SCAN+rVV10": [4.6, 6.1, 7.1], "optB88-vdW": [4.5, 6.0, 7.1], "RPBE": [6.8, 7.9, 8.7], "range": [2.3, 1.9, 1.6], "range_without_RPBE": [0.2, 0.2, 0.1]}}, "from_the_gas": {"about": "Of an ideal gas that is trapped at every collision, and then either leaves or takes this step, on 15 sites a nm².", "collisions_per_site_and_s_at_10_Pa": [12000.0, 11000.0, 10000.0], "log10_chance_per_collision": {"rev-vdW-DF2": [-6.0, -5.4, -5.0], "r²SCAN+rVV10": [-4.4, -4.1, -3.8], "optB88-vdW": [-6.6, -6.0, -5.4], "RPBE": [-13.3, -11.4, -10.1], "range": [8.9, 7.3, 6.3], "range_without_RPBE": [2.2, 1.9, 1.6]}}}, "in_rev-vdW-DF2": {"apart": {"CH3CH2CH3*": "no bond to the slab", "CH3CH2CH2*": "C to 1 Ir", "H*": "H to 1 Ir"}, "along_the_path": {"before": {"eV_against_the_top_on_the_structures_mesh": -0.68, "parting_C1–H3_Å": 1.1, "bonded": "no bond to the slab"}, "top": {"eV_against_the_top_on_the_structures_mesh": 0.0, "parting_C1–H3_Å": 1.51, "bonded": "C to 1 Ir; H to 1 Ir"}, "after": {"eV_against_the_top_on_the_structures_mesh": -0.41, "parting_C1–H3_Å": 2.33, "bonded": "C to 1 Ir; H to 1 Ir"}}, "at_the_top": {"bonds_to_the_slab_Å": {"C1–Ir(s)": [2.37], "H3–Ir(s)": [1.63]}, "own_bonds_Å": {"C1–C5": 1.52, "C5–C8": 1.53}, "bader_charge_e": -0.04, "bader_charges_e": {"C1": -0.12, "C5": 0.06, "C8": 0.03}, "work_function_eV": {"clean": 5.22, "with_it": 4.64}, "d_band_centre_of_the_bonded_atoms_when_clean_eV": -1.69, "largest_move_of_a_slab_atom_Å": 0.17, "wavenumbers_cm-1": "760i 41 55 88 137 195 230 246 430 530 708 812 874 989 1015 1059 1137 1192 1269 1303 1360 1423 1433 1444 1453 2054 2897 2928 2940 2953 2997 3004 3011", "structure_Å": "C1 0.00 0.00 2.27; H2 -0.33 -0.94 2.72; H3 0.92 -0.79 1.36; H4 -0.88 0.65 2.22; C5 1.11 0.67 3.06; H6 1.46 1.57 2.52; H7 1.99 0.01 3.13; C8 0.64 1.05 4.46; H9 -0.21 1.75 4.42; H10 1.44 1.53 5.03; H11 0.31 0.16 5.03; Ir(s) 0.32 -0.26 -0.07"}}, "notes": ["In RPBE the reactant lies above the free molecule at this structure, so that method's rates here mean little.", "No barrier was sought between the gas and its adsorbed state."], "run_times": ["a search for a fragment's poses with the learned potential PET-MAD (75 atoms): 230 s on 16 vCPUs (AMD EPYC).", "a search for a step's saddles with the learned potential PET-MAD (75 atoms): 598 s on 16 vCPUs (AMD EPYC).", "rev-vdW-DF2 search for a saddle and its ends in our DFT code, with the learned potential PET-MAD choosing the steps, 2 runs (75 atoms): 328 to 4,835 s each on 16 vCPUs (AMD EPYC, Intel Xeon).", "rev-vdW-DF2 relaxation of a slab in our DFT code (64 atoms): 18 s on 16 vCPUs (AMD EPYC).", "rev-vdW-DF2 single point on a slab in our DFT code, with a search for lower electronic states, 3 runs (64 to 75 atoms): 13 to 168 s each on 16 vCPUs (AMD EPYC).", "r²SCAN+rVV10 single point on a slab in our DFT code, with a search for lower electronic states, 2 runs (64 to 75 atoms): 79 to 85 s each on 16 vCPUs (AMD EPYC).", "optB88-vdW single point on a slab in our DFT code, with a search for lower electronic states, 2 runs (64 to 75 atoms): 30 to 108 s each on 16 vCPUs (AMD EPYC, Intel Xeon).", "RPBE single point on a slab in our DFT code, with a search for lower electronic states, 2 runs (64 to 75 atoms): 19 to 24 s each on 16 vCPUs (AMD EPYC).", "searches for saddles and their ends with a learned potential, and not DFT (75 atoms): 7 s on one shared H100.", "rev-vdW-DF2 force constants of an adsorbate by finite differences in our DFT code, 2 runs (75 atoms): 275 to 1,358 s each on 16 vCPUs (AMD EPYC, Intel Xeon)."]}